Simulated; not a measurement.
{"what": "The least recoil energy that knocks NH₃ off a surface, as in sputtering and in the ion step of plasma atomic layer etching", "surface": "bare β-Si₃N₄(10-10), then modified (added HF: 9 in the cell, or 6.8 per nm²)", "kick": "It's given to the group NH₃, led by its N, along the outward normal. All its atoms get the same velocity, whereas a real collision usually hits one. Of a recoil of the N alone, only 82% would be the motion of the group as a whole, so its threshold could be quite different.", "series": "Other records change the material, its ending, the modifier, its coverage, the kicked atoms or the angle.", "method": "Born–Oppenheimer molecular dynamics in plane-wave PAW DFT, with r²SCAN in VASP, a cutoff of 400 eV and no dipole correction. It has Γ alone, Gaussian smearing of 0.08 eV, whose free energy it follows, and the PAW files F, H, N and Si.", "search": "The kicked atoms are given one common velocity, and the rest start still, at 0 K. Velocity Verlet moves them on VASP's forces, with no thermostat and a time step that keeps each move under about 0.1 Å. As bonds stretch, the electrons are solved again from spin-polarised starts, and a lower state is taken. A trial near the threshold then goes back to about where that state became the lower. The energy that it still gains is added to the outward motion of the kicked atoms and their ligands. A trial ends once the leading atom has turned back, or has come clear, with whatever it carries, by 2.5 Å more than the covalent radii's sum and at least 4 Å, or by 0.8 Å less once it's over the whole slab and pulled by under 0.2 eV/Å. One that does neither in 1.6 ps or 700 steps, or that nears the slab's next image, counts as not leaving. One that is clear counts as leaving if it has energy to spare. That is its kinetic energy along the normal, less the binding that remains and the numerical drift of the total energy, of which a hot molecule, or one with atoms that weren't kicked, is charged only its rise's share. The binding comes from the slab and the fragment calculated apart, each neutral and as it stands. Kicks are tried until one that takes it off and one that doesn't lie within 6%. That assumes that a stronger kick never does less, which can fail where the atom runs into others or can take them with it. Where that seemed likely, a weaker kick was tried too.", "limits": "This is one site and one direction, and counts only the first flight. What leaves is taken to be neutral, and the electrons stay in their lowest state that was found. Their total spin is free to change, which a real flight may be too quick for, and would then cost more. There are no vibrations, which would spread the threshold, and no spin–orbit coupling, which would lower it for a heavy open-shell atom. It isn't the ion energy at which sputtering begins, since an ion passes on only part of its energy, and that has to be turned outwards.", "check_against_measurements": "Three thresholds in r²SCAN were checked against electron-beam damage. A threshold's largest part is the energy to free an atom, which was checked by 24 elements' cohesive energies, without zero-point or spin–orbit terms. In r²SCAN those are a mean of 0.36 eV (6%) off, and the differences between elements 0.51 eV (25%), of which 94% have the right sign. The three thresholds meet the marks that were set beforehand, and those differences miss theirs, of 20%. Neither check has a surface of this sort, so it's unchecked.", "slab": "F₉H₂₁N₄₈Si₃₆, over 132 Å². The slab was cut from the bulk crystal, with six planes of Si. Its lowest layers are held at the bulk's places, and their cut bonds are capped with H. Its top was annealed with the learned potential PET-MAD-S 1.6, and r²SCAN+rVV10 then chose among several forms. Of the surface before its modification: This is the cleaved face, on which half of the threefold Si atoms have sunk towards a fourth N. It has states in the gap. The modified layer is the lowest, in r²SCAN+rVV10 in our DFT code, of those that learned potentials proposed after 20,676 trial structures. A plasma leaves a layer that is less ordered, and often thicker. Its lattice is r²SCAN+rVV10's, from our DFT code. Its free atoms were relaxed in r²SCAN in VASP, to a largest force of 0.03 eV/Å.", "threshold_in_r²SCAN": {"eV": 0.48, "between_eV": [0.4644, 0.4899], "found": "where the spare energy vanishes, by interpolation", "the_N_leaves_just_above_it_as": "NH₃", "ratio_to_the_frozen_removal_energy": 0.88}, "the_kicked_atoms": {"about": "In r²SCAN, before the kick. Bonds are judged by distance, up to 1.25 times the covalent radii's sum, but none is counted between a compound's cations, and only one for an H on a non-metal. Bader's charges scatter by about 0.1 e between like atoms.", "kicked_mass_Da": 17.0, "depth_of_the_N_under_the_highest_atom_Å": 0.69, "bonds_to_the_rest_Å": "none", "bonds_within_the_group_Å": {"N–H": [1.02, 1.02, 1.02]}, "nearest_contact": "N–H, at 2.09 Å. With no bond by that rule, it may still be held by its charge or by hydrogen bonds.", "Bader_charges_e": {"the_kicked_N": -1.29, "the_whole_group": 0.05}, "the_slab's_gap_on_these_k_points_eV": 4.91}, "frozen_removal_energy": {"about": "The energy to take the kicked atoms far away with every atom frozen, theirs and the slab's, as single points on the r²SCAN structure. The slab and the free atoms are each neutral, and each the lowest that a few starting spins led to. The other methods start from r²SCAN's electronic states, and only rVV10 has long-range dispersion. Nothing relaxes, so it's more than a desorption energy.", "eV": {"r²SCAN": 0.55, "r²SCAN+rVV10": 0.66, "PBEsol": 0.55, "RPBE": 0.3, "HSE06": 0.47}, "the_methods": "agree that it costs energy", "spread_eV": 0.37, "spread_%_of_r²SCAN's": 67.2, "moments_in_r²SCAN_μB": {"free NH₃": 0, "the slab that is left": 0.0}}, "trials_in_r²SCAN": [{"kick_eV": 0.4644, "outcome": "NH₃ comes clear, but would fall back", "after_fs": 60, "steps_calculated": 40, "highest_rise_of_the_group's_centre_Å": 1.21, "kinetic_energy_along_the_normal_eV": 0.25, "binding_that_remains_eV": 0.23, "spare_eV": -0.02, "drift_of_the_total_energy_%_of_the_kick": 6.3}, {"kick_eV": 0.4899, "outcome": "NH₃ leaves", "after_fs": 58, "steps_calculated": 39, "highest_rise_of_the_group's_centre_Å": 1.22, "binding_that_remains_eV": 0.23, "spare_eV": 0.01, "drift_of_the_total_energy_%_of_the_kick": 6.1}, {"kick_eV": 0.6378, "outcome": "NH₃ leaves", "after_fs": 49, "steps_calculated": 33, "highest_rise_of_the_group's_centre_Å": 1.21, "kinetic_energy_along_the_normal_eV": 0.42, "binding_that_remains_eV": 0.23, "spare_eV": 0.16, "drift_of_the_total_energy_%_of_the_kick": 4.7}, {"kick_eV": 1.063, "outcome": "NH₃ leaves", "after_fs": 37, "steps_calculated": 25, "highest_rise_of_the_group's_centre_Å": 1.23, "kinetic_energy_along_the_normal_eV": 0.84, "binding_that_remains_eV": 0.22, "spare_eV": 0.58, "drift_of_the_total_energy_%_of_the_kick": 3.6}], "the_slowest_flight_that_left": {"about": "In r²SCAN, after the kick of 0.4899 eV. The rise, the kinetic energy and the pull are along the normal, for the centre of mass of the kicked atoms with any ligands that hung on them, less any that have broken away. Their moment is that within the PAW spheres, which hold only part of it.", "columns": ["fs", "rise_Å", "kinetic_energy_eV", "the_cell's_potential_energy_eV", "pull_back_eV_per_Å", "moment_μB"], "rows": [[22.3, 0.51, 0.42, 0.08, 0.2, 0.0], [47.8, 1.03, 0.31, 0.21, 0.23, 0.0]], "hardest_pull_eV_per_Å": 0.25, "at_a_rise_of_Å": 0.64, "as_NH₃_comes_clear": {"angle_from_the_normal_deg": 1, "kinetic_energy_of_its_sideways_motion_eV": 0.0, "kinetic_energy_of_its_rotation_and_vibration_eV": 0.0, "kinetic_energy_of_the_slab_eV": 0.0, "largest_move_of_an_atom_of_the_slab_Å": 0.22}}, "tests_of_the_method": {"The frozen removal energy in r²SCAN on a shifted 2×2 mesh": {"eV": 0.55, "difference_eV": 0.0, "difference_%": 0.2}}, "structure": {"about": "In Å, with atoms counted from 0.", "cell": [[11.558, 0.0, 0.0], [-1.572, 11.451, 0.0], [0.0, 0.0, 23.8]], "symbols": ["Si", "Si", "Si", "Si", "Si", "Si", "N", "N", "N", "N", "N", "N", "N", "N", "N", "N", "N", "N", "N", "N", "N", "N", "N", "N", "Si", "Si", "Si", "Si", "Si", "Si", "Si", "Si", "Si", "Si", "Si", "Si", "H", "H", "H", "H", "H", "H", "H", "H", "H", "H", "H", "H", "N", "N", "N", "N", "N", "N", "Si", "Si", "Si", "Si", "Si", "Si", "N", "N", "N", "N", "N", "N", "N", "N", "N", "Si", "Si", "Si", "N", "N", "N", "N", "N", "N", "Si", "Si", "Si", "Si", "Si", "Si", "N", "N", "N", "N", "N", "N", "N", "N", "N", "Si", "Si", "Si", "H", "F", "F", "F", "H", "H", "H", "F", "H", "H", "H", "F", "F", "H", "F", "F", "H", "F"], "positions": [[8.683, 2.225, 3.477], [10.872, 0.317, 3.477], [6.495, 4.134, 3.477], [-0.071, 9.859, 3.477], [2.118, 7.951, 3.477], [4.306, 6.042, 3.477], [5.232, 0.477, 3.956], [5.848, 10.02, 3.956], [3.044, 2.386, 3.956], [8.037, 8.111, 3.956], [10.225, 6.203, 3.956], [0.855, 4.294, 3.956], [7.058, 2.571, 3.975], [9.247, 0.663, 3.975], [4.87, 4.48, 3.975], [9.863, 10.205, 3.975], [0.493, 8.297, 3.975], [2.681, 6.388, 3.975], [3.159, 9.145, 4.179], [5.348, 7.237, 4.179], [0.971, 11.054, 4.179], [7.536, 5.328, 4.179], [9.725, 3.42, 4.179], [0.355, 1.511, 4.179], [2.614, 10.729, 4.629], [4.802, 8.82, 4.629], [1.998, 1.186, 4.629], [6.991, 6.912, 4.629], [9.18, 5.004, 4.629], [-0.19, 3.095, 4.629], [6.138, 1.516, 4.997], [6.754, 11.059, 4.997], [3.95, 3.425, 4.997], [8.943, 9.15, 4.997], [-0.427, 7.242, 4.997], [1.761, 5.333, 4.997], [4.838, 0.961, 3.159], [5.454, 10.504, 3.159], [2.649, 2.87, 3.159], [7.642, 8.595, 3.159], [9.831, 6.686, 3.159], [0.461, 4.778, 3.159], [8.768, 2.326, 2.0], [10.956, 0.417, 2.0], [6.58, 4.234, 2.0], [0.014, 9.96, 2.0], [2.203, 8.051, 2.0], [4.391, 6.142, 2.0], [7.265, 0.597, 5.944], [7.825, 10.1, 5.936], [5.084, 2.517, 5.946], [2.728, 10.833, 6.373], [4.904, 8.917, 6.368], [2.154, 1.338, 6.37], [3.879, 9.949, 7.338], [6.011, 7.976, 7.287], [3.279, 0.424, 7.325], [7.475, 0.744, 7.659], [8.6, 10.861, 7.259], [5.25, 2.665, 7.667], [6.905, 2.327, 8.125], [9.175, 0.545, 8.06], [4.692, 4.251, 8.127], [2.951, 8.943, 8.424], [5.129, 6.988, 8.388], [0.826, 10.919, 8.512], [4.911, 10.949, 8.284], [9.566, 5.744, 11.085], [4.239, 1.454, 8.289], [1.295, 9.293, 8.841], [3.505, 7.361, 8.831], [-0.276, 11.804, 9.51], [0.694, 6.328, 5.945], [1.321, 15.882, 5.941], [-1.497, 8.25, 5.96], [-3.855, 16.532, 6.361], [-1.658, 14.64, 6.38], [-4.451, 7.014, 6.371], [-2.686, 15.678, 7.332], [-0.482, 13.786, 7.337], [-3.32, 6.095, 7.325], [0.839, 6.5, 7.67], [1.477, 16.047, 7.659], [-1.397, 8.336, 7.695], [0.281, 8.089, 8.133], [2.489, 6.182, 8.117], [-2.062, 9.824, 8.257], [-3.565, 14.701, 8.488], [-1.301, 12.886, 8.64], [-5.8, 16.532, 8.403], [-1.768, 16.752, 8.29], [0.455, 14.853, 8.279], [-2.41, 7.121, 8.325], [-5.224, 14.977, 8.839], [-2.98, 13.144, 8.926], [-7.424, 16.882, 8.834], [-2.554, 9.636, 9.13], [6.835, 8.921, 8.289], [-3.233, 12.917, 10.484], [3.394, 7.204, 10.415], [-2.072, 16.828, 9.258], [4.104, 1.403, 9.292], [9.329, 6.752, 9.265], [1.166, 9.121, 10.427], [0.3, 14.822, 9.28], [8.576, 5.877, 11.293], [10.082, 6.29, 11.773], [0.626, 12.711, 10.483], [-1.078, 10.911, 10.54], [9.744, 4.763, 11.295], [-5.388, 14.832, 10.427], [-7.531, 16.764, 10.423], [4.805, 10.872, 9.29], [9.742, 11.635, 6.432]], "held_atoms": [0, 1, 2, 3, 4, 5, 6, 7, 8, 9, 10, 11, 12, 13, 14, 15, 16, 17, 18, 19, 20, 21, 22, 23, 24, 25, 26, 27, 28, 29, 30, 31, 32, 33, 34, 35, 36, 37, 38, 39, 40, 41, 42, 43, 44, 45, 46, 47], "kicked_atoms": [67, 105, 106, 109], "direction_of_the_kick": [0, 0, 1], "moves_of_over_0.2_Å_by_the_end_of_the_trial_at_0.4899_eV": {"N 67": [0.0, 0.01, 1.22], "H 100": [0.17, -0.14, 0.03], "H 105": [0.01, 0.02, 1.21], "H 106": [0.01, 0.01, 1.21], "H 109": [0.01, 0.01, 1.21]}}, "run_times": ["r²SCAN relaxation in VASP (114 atoms): 551 s on 32 vCPUs (AMD EPYC).", "single point in VASP (r²SCAN), 8 runs (110 to 114 atoms): 57 to 169 s each on 32 vCPUs (AMD EPYC, Intel Xeon).", "single points of a free atom or molecule in VASP, in several spin states (r²SCAN), 5 runs (4 atoms): 30 to 44 s each on 16 vCPUs (AMD EPYC, Intel Xeon).", "a leg of a r²SCAN trajectory in VASP, 4 runs (114 atoms): 487 to 649 s each on 32 vCPUs (AMD EPYC, Intel Xeon).", "single points in VASP (r²SCAN, r²SCAN+rVV10, PBEsol, RPBE), 2 runs (110 to 114 atoms): 95 to 120 s each on 32 vCPUs (AMD EPYC).", "single points of a free atom or molecule in VASP, in several spin states (r²SCAN, r²SCAN+rVV10, PBEsol, RPBE) (4 atoms): 74 s on 16 vCPUs (Intel Xeon).", "r²SCAN single point in VASP, with Bader's charges by critic2 (114 atoms): 101 s on 32 vCPUs (AMD EPYC).", "single points in VASP (r²SCAN, HSE06), 2 runs (110 to 114 atoms): 265 to 318 s each on 32 vCPUs (AMD EPYC).", "single points of a free atom or molecule in VASP, in several spin states (r²SCAN, HSE06) (4 atoms): 62 s on 16 vCPUs (Intel Xeon)."]}